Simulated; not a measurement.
{"formula": "Sc6MgAl2", "space_group": "P4_2/mnm", "property": "Bader charges", "method": {"name": "r²SCAN, with Bader's analysis of the density", "program": "our DFT code", "known_error": "In our tests on over 100 crystals, our DFT code's and VASP's mean charges of an element differed by 0.01 e in the median, and by about 0.3 e at most, in perchlorates, where our DFT code's match a calculation with all the electrons."}, "notes": ["Sites are numbered by element in the order of the structure's list, and are given only where an element's atoms differ by 0.05 e or more.", "A Bader charge is not an oxidation state: in a salt it's usually smaller, and in an alloy it also counts how the atoms share the space.", "Our own script averages the atoms' charges, and gives any maximum of the density on a bond between two like atoms of a non-metal or metalloid to those atoms.", "Electrons between the atoms, as in an electride, count as an atom's unless the density has a maximum there."], "caution": "The crystal's structure or ground state is in some doubt; see the notes after the results.", "structure": {"cell": {"a": 9.334, "c": 4.544}, "sites": [["Sc", "4f", 0.3482, 0.3482, 0], ["Sc", "8i", 0.0026, 0.3261, 0], ["Mg", "2a", 0, 0, 0], ["Al", "4g", 0.3216, 0.6784, 0]], "relaxed_in": "r²SCAN", "starting_structure": "a calculated one from the Alexandria database"}, "values": {"mean_charges_e": {"Sc": 0.87, "Mg": -0.03, "Al": -2.43}, "charges_of_unlike_sites_e": {"Sc1": 0.91, "Sc2": 0.85}, "mean_basin_volumes_Å3": {"Sc": 16.9, "Mg": 18.3, "Al": 37.8}, "electrons_outside_the_atoms_per_formula_unit": 0.34}, "ground_state": {"method": "r²SCAN", "program": "our DFT code", "energy_above_hull_meV_per_atom": 86, "magnetic_order": "ferromagnetic"}, "notes_on_the_results": {"notes": ["The density has maxima away from the nuclei, whose 0.34 electrons per formula unit belong to no atom.", "The remaining notes are on the crystal's structure and ground state.", "DFT often gives a metal weak moments that the real one lacks, so this one's may not be real."]}, "run_times": {"this_property": ["Our DFT code, r²SCAN single point with Bader charges (18 atoms, 216 k-points, spin-polarised): 46 s on 16 vCPUs (AMD EPYC)."]}}